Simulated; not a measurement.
{"formula": "Gd2Ti0.75Sn1.25O7", "space_group": "Fd-3m", "property": "random alloy", "of": {"alloy": "Gd2(Ti1-xSnx)2O7", "x": 0.625}, "method": {"name": "r²SCAN on a special quasirandom cell of 88 atoms, at 0 K and without the entropy of mixing; the gap is HSE06's without spin–orbit coupling, from that cell's highest filled level to its lowest empty one", "program": "The DFT code, and icet 4.0 for the arrangement", "known_error": "In our tests on 35 oxides of early transition metals to which it gave over 4 eV, HSE06's gap was always wider than the measured one, mostly an edge of absorption, by 1.0 eV on average."}, "notes": ["The gap is that of one small arrangement, whose outermost levels may lie on a few atoms, so it can differ in a larger cell.", "In our tests two codes' mixing energies differed by up to 1.3 meV per atom, which here would be 0.03 eV in the interaction parameter.", "r²SCAN can choose the wrong magnetic order for an end member, or give one to a crystal that really has none.", "The distances are means over each shared site's 6 nearest atoms."], "caution": "Some of these results are doubtful; see the notes after them.", "structure": {"origin_choice": 2, "cell": {"a": 10.367}, "sites": [["Gd", "16c", 0, 0, 0], [{"Ti": 0.375, "Sn": 0.625}, "16d", 0.5, 0.5, 0.5], ["O", "8a", 0.125, 0.125, 0.125], ["O", "48f", 0.4175, 0.125, 0.125]], "relaxed_in": "r²SCAN", "starting_structure": "one between the relaxed Gd2Ti2O7 and Gd2Sn2O7, both begun in the structure of Gd2Ti2O7, which is a calculated one from the Materials Project"}, "values": {"band_gap_eV": 4.76, "mixing_energy_meV_per_atom": 5.0, "interaction_parameter_eV_per_shared_site": 0.118, "formation_energy_eV_per_atom": -3.093, "net_spin_moment_μB_per_atom": 0.0, "mean_sizes_of_spin_moments_in_atomic_spheres_μB": {"Gd": 6.84}, "density_g_per_cm3": 7.28, "volume_Å3_per_atom": 12.66, "volume_above_vegards_law_percent": 0.0, "mean_nearest_neighbour_distances_Å": {"Ti–O": 1.97, "Sn–O": 2.05}}, "ground_state": {"method": "r²SCAN", "program": "dft", "energy_above_hull_meV_per_atom": 5}, "notes_on_the_results": {"notes": ["By a learned potential, Gd2Ti2O7 would distort in this structure and gain 2 meV per atom. Its energy and volume leave that out, while the alloy's cell was free to distort, so the mixing energy may be too low, and the departure from Vegard's law may be the distortion's.", "The cell's spins were started in the antiferromagnetic order that was found for Gd2Sn2O7. No other start was tried, so a lower state may exist, and a real alloy's spins may be disordered. The mixing energy is taken from each end member's own lowest state, which for Gd2Ti2O7 is antiferromagnetic.", "The structure is the supercell's average, in Gd2Ti2O7's symmetry, and the atoms lie up to 0.14 Å from its sites. A learned potential took the relaxation's first steps, and DFT finished it.", "The formation energy is relative to ferromagnetic hcp Gd, grey Sn, ω-Ti (lower in r²SCAN than its usual form) and O₂ molecules."]}, "run_times": {"this_property": ["r²SCAN single point, 4 runs (22 atoms, 4×4×4 k-mesh, spin-polarised): from 10 s to 14 s (both of those: light settings) on 4 vCPUs (AMD EPYC), summing to 47 s.", "r²SCAN single point, 5 runs (spin-polarised): from 10 s (22 atoms, 6×6×6 k-mesh) to 22 s (44 atoms, 32 k-points, light settings) on 16 vCPUs (AMD EPYC), summing to 80 s.", "r²SCAN relaxation (22 atoms, 4×4×4 k-mesh, spin-polarised, 5 steps): 10 s on 16 vCPUs (AMD EPYC).", "r²SCAN single point with band energies, 2 runs (22 atoms, 6×6×6 k-mesh, spin-polarised): 20 s (bands at 8 k-points) and 26 s (bands at 51 k-points) on 16 vCPUs (AMD EPYC).", "The learned potential PET-OMat, first guess at the structure, which DFT may not use (22 atoms): 7 s on 4 vCPUs (Intel Xeon).", "r²SCAN single point, 7 runs (22 atoms, spin-polarised): from 12 s (3×3×3 k-mesh, light settings) to 19 s (4×4×4 k-mesh) on 4 vCPUs, summing to 1.7 min.", "r²SCAN single point, 5 runs (spin-polarised): from 12 s (44 atoms, 32 k-points, light settings) to 3.6 min (88 atoms, 45 k-points) on 16 vCPUs, summing to 4.4 min.", "r²SCAN relaxation, 3 runs (22 atoms, 3×3×3 k-mesh, spin-polarised): from 9 s (2 steps) to 31 s (6 steps) on 4 vCPUs, summing to 67 s.", "r²SCAN relaxation (88 atoms, 12 k-points, spin-polarised, 6 steps): 5.2 min on 16 vCPUs (Intel Xeon).", "r²SCAN single point with band energies, 5 runs (spin-polarised): from 19 s (22 atoms, 5×5×5 k-mesh, bands at 4 k-points) to 9.6 min (88 atoms, 45 k-points, bands at 30 k-points) on 16 vCPUs (Intel Xeon), summing to 25 min.", "The learned potential PET-OMat, relaxations of the shaken end members, with the choice of their supercell (88 atoms): 72 s on 4 vCPUs (AMD EPYC).", "icet and the learned potential PET-OMat, search for a special quasirandom structure, and its relaxation to start DFT from (88 atoms): 37 s on 4 vCPUs (AMD EPYC).", "HSE06 single point with band energies (88 atoms, 8 k-points, bands at 1 k-point, spin-polarised): 3.6 min on 32 vCPUs (AMD EPYC).", "Together these used 12 vCPU-hours.", "Its runs, timed or not, include those on its pure end members."]}}